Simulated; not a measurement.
{"formula": "Al(OH)2Br·2H2O", "space_group": "C2/c", "property": "Seebeck coefficient against doping and temperature", "of": {"carriers": "holes"}, "method": {"name": "Boltzmann equation at a constant relaxation time, on HSE06's bands with spin–orbit coupling, as our own script fitted them to its levels and r²SCAN's", "program": "The DFT code and BoltzTraP2 26.3.1", "known_error": "In our only tests with gaps over 1 eV in r²SCAN, on three oxides and TiCoSb, whose gaps reach 2.2 eV, it fell short of all 14 measured coefficients, typically by a third."}, "notes": ["BoltzTraP2 interpolated the bands from 133 k-points that symmetry leaves distinct, and misses further points near the edges by about 1 meV.", "Each mass is that of one parabolic band with as many holes and the same conductivity or Seebeck coefficient.", "The values without an axis are for grains of all orientations side by side. In so low a symmetry the axes are the conductivity's principal ones, which are found anew at each doping and temperature.", "While one sign of carrier conducts, the coefficient depends on how the relaxation time changes with energy, and not on its length. The second set of values has scattering in proportion to the density of states, which in doped crystals missed measurements by more, nearly always falling short, and sometimes had the wrong sign.", "Doping only moves the Fermi level in the static crystal's bands, which is crude at 10²¹ per cm³. Phonon drag and polarons are left out, and whether the crystal can be so doped or so heated isn't calculated.", "The remaining notes are on the crystal's structure and ground state.", "The gap in r²SCAN+rVV10 is typically 20 to 30% too narrow, by our tests."], "caution": "Some of these results are doubtful; see the notes after them.", "values": {"net_doping_per_cm3": [1e+18, 1e+19, 1e+20, 1e+21], "seebeck_coefficient_microvolt_per_K": {"300 K": [755, 556, 359, 167], "600 K": [828, 630, 431, 235], "900 K": [862, 663, 465, 267]}, "seebeck_coefficient_with_scattering_by_density_of_states_microvolt_per_K": {"300 K": [690, 492, 295, 117], "600 K": [797, 599, 401, 210], "900 K": [844, 646, 448, 252]}, "seebeck_coefficient_by_axis_microvolt_per_K": {"best conducting": {"300 K": [760, 561, 364, 173], "600 K": [838, 640, 442, 247], "900 K": [873, 674, 476, 279]}, "second": {"300 K": [723, 525, 327, 133], "600 K": [848, 650, 451, 251], "900 K": [872, 674, 475, 276]}, "third": {"300 K": [796, 598, 399, 200], "600 K": [791, 592, 394, 196], "900 K": [824, 626, 428, 229]}}, "conductivity_over_relaxation_time_1e18_per_ohm_m_s": {"300 K": [0.0016, 0.016, 0.15, 1.3], "600 K": [0.00087, 0.0087, 0.086, 0.8], "900 K": [0.00064, 0.0064, 0.064, 0.61]}, "conductivity_over_relaxation_time_by_axis_1e18_per_ohm_m_s": {"best conducting": {"300 K": [0.0019, 0.019, 0.19, 1.6], "600 K": [0.0011, 0.011, 0.11, 1.1], "900 K": [0.00088, 0.0088, 0.088, 0.85]}, "second": {"300 K": [0.0017, 0.017, 0.16, 1.2], "600 K": [0.00075, 0.0075, 0.075, 0.72], "900 K": [0.0006, 0.006, 0.06, 0.58]}, "third": {"300 K": [0.0011, 0.011, 0.11, 0.99], "600 K": [0.00072, 0.0071, 0.07, 0.62], "900 K": [0.00044, 0.0044, 0.044, 0.4]}}, "fermi_level_below_the_valence_band_top_eV": {"300 K": [-0.18, -0.12, -0.06, 0.01], "600 K": [-0.41, -0.29, -0.17, -0.05], "900 K": [-0.66, -0.48, -0.3, -0.12]}, "conductivity_mass_in_electron_masses": {"300 K": [18, 18, 18, 22], "600 K": [32, 32, 33, 35], "900 K": [44, 44, 44, 46]}, "seebeck_mass_in_electron_masses": {"300 K": [7.6, 7.6, 7.5, 7.2], "600 K": [6.7, 6.7, 6.7, 6.5], "900 K": [5.8, 5.8, 5.7, 5.6]}, "highest_power_factor_over_relaxation_time_1e10_W_per_m_K2_s": {"300 K": 3.6, "600 K": 4.4, "900 K": 4.3}, "doping_at_that_power_factor_per_cm3": {"300 K": 8e+20, "600 K": 1e+21, "900 K": 1e+21}, "seebeck_coefficient_at_that_power_factor_microvolt_per_K": {"300 K": 189, "600 K": 235, "900 K": 267}, "gap_of_these_bands_eV": 6.18}, "structure": {"cell": {"a": 9.068, "b": 13.168, "c": 5.142, "beta": 122.93}, "sites": [["Al", "4e", 0, 0.0502, 0.25], ["O", "8f", 0.1312, 0.0403, 0.6764], ["O", "8f", 0.1448, 0.1639, 0.2708], ["H", "8f", 0.0902, 0.2162, 0.1094], ["H", "8f", 0.2386, 0.0741, 0.8271], ["H", "8f", 0.2576, 0.1493, 0.2962], ["Br", "4e", 0, 0.6553, 0.25]], "relaxed_in": "r²SCAN+rVV10", "starting_structure": "a measured one from the Crystallography Open Database"}, "ground_state": {"method": "r²SCAN+rVV10", "program": "dft", "energy_above_hull_meV_per_atom": 3, "magnetic_order": "none"}, "notes_on_the_results": {"notes": ["The holes are so heavy that they may hop rather than move in bands, which the calculation assumes.", "The bands are r²SCAN's, corrected by a fit to HSE06's own levels at 44 k-points. Near the edges the fit misses a point that is left out of it by about 5 meV, on average.", "The bands have a gap of 6.18 eV, against a gap of 5.44 eV in r²SCAN with spin–orbit coupling.", "Within 0.3 eV of their top, the valence bands have maxima at Γ (one valley), at Γ (one valley, 0.09 eV lower), at the zone-boundary point k = (0, 0, 0.5) (one valley, 0.10 eV lower), at Γ (one valley, 0.17 eV lower) and further off at other points. Here k is in the reciprocal axes of the conventional cell. Valleys with a barrier of under 15 meV between them count as one.", "The highest power factor is sought among the dopings of 10¹⁷ to 10²¹ per cm³ that give the coefficient the carriers' own sign, and leave the Fermi level within 0.5 eV of the gap. At 600 and 900 K it is still rising at one of those limits."]}, "run_times": {"this_property": ["r²SCAN single point (24 atoms, 45 k-points): 7 s on 4 vCPUs (AMD EPYC).", "r²SCAN single point (24 atoms, 160 k-points): 6 s on 16 vCPUs (AMD EPYC).", "r²SCAN single point with band energies (24 atoms, 45 k-points, bands at 94 k-points): 7 s on 16 vCPUs (AMD EPYC).", "r²SCAN single point with band energies, 2 runs (24 atoms, 45 k-points): 9 s (bands at 15 k-points) and 9 s (bands at 17 k-points) on 4 vCPUs (AMD EPYC).", "r²SCAN+SOC single point with band energies, 4 runs (24 atoms, 45 k-points): from 9 s (bands at 11 k-points) to 40 s (bands at 64 k-points) on 16 vCPUs (Intel Xeon), summing to 91 s.", "Gaussian-process model of a hybrid's correction to the bands, 3 runs: 2 to 3 s each on 4 vCPUs, summing to 7 s.", "HSE06+SOC single point with band energies, 2 runs (24 atoms, 24 k-points, light settings): 2.1 min (bands at 18 k-points) and 2.4 min (bands at 15 k-points) on 16 vCPUs (Intel Xeon).", "BoltzTraP2, band interpolation and Boltzmann transport (24 atoms, 9 bands, 133 irreducible k-points): 6 s on 4 vCPUs (AMD EPYC).", "BoltzTraP2, band interpolation and search for valleys (24 atoms, 9 bands, 133 irreducible k-points): 4 s on 4 vCPUs (AMD EPYC).", "Together these used 1.7 vCPU-hours."]}}